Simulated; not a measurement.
{"formula": "RbTlGa2Br8", "space_group": "R-3", "property": "band gap", "method": {"name": "HSE06, without phonons or spin–orbit coupling, but for the values that name the coupling", "program": "dft"}, "notes": ["HSE06's band edges were sought on its k-mesh, at points where the ground state's bands lie at or near their edges, and where its own levels pointed to a narrower gap. So a place that symmetry doesn't fix is usually taken from those bands, and is only rough.", "The change that spin–orbit coupling makes to the gap is from HSE06 made self-consistent with it.", "In our tests on five halides of Tl or Pb, HSE06's gap with the coupling was 0.4 to 1.0 eV narrower than the measured one.", "Coordinates of k are in the reciprocal axes of the conventional cell."], "values": {"band_gap_eV": 4.36, "gap_type": "indirect", "valence_top_at": "near k = (0.24, −0.1, 0.08)", "conduction_bottom_at": "zone-boundary point k = (0, 0, 1.5)", "least_direct_gap_eV": 4.59, "least_direct_gap_at": "zone-boundary point k = (0, 0, 1.5)", "band_gap_with_spin_orbit_eV": 4.24, "least_direct_gap_with_spin_orbit_eV": 4.45}, "structure": {"cell": {"a": 7.022, "c": 28.745}, "sites": [["Rb", "3a", 0, 0, 0], ["Tl", "3b", 0, 0, 0.5], ["Ga", "6c", 0, 0, 0.2583], ["Br", "6c", 0, 0, 0.3392], ["Br", "18f", 0.0082, 0.3991, 0.5642]], "relaxed_in": "r²SCAN+rVV10", "starting_structure": "a calculated one from the Alexandria database"}, "ground_state": {"method": "r²SCAN+rVV10", "program": "dft", "energy_above_hull_meV_per_atom": 13, "band_gap_eV": 3.73, "band_gap_with_spin_orbit_eV": 3.62, "magnetic_order": "none"}, "notes_on_the_results": {"on_the_method": {"known_error": "In our tests on ten ionic halides to which it gave 4 to 6 eV, HSE06 was 1.1 to 2.6 eV narrower than the measured band gap."}}, "run_times": {"this_property": ["HSE06 single point with band energies, 2 runs (12 atoms, 16 k-points): 19 s (bands at 2 k-points) and 23 s (bands at 5 k-points) on 16 vCPUs (Intel Xeon).", "HSE06+SOC single point with band energies (12 atoms, 16 k-points, bands at 2 k-points): 3.2 min on 16 vCPUs (Intel Xeon).", "Together these used 62 vCPU-minutes."]}}